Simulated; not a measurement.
{"formula": "LaCoGa2", "space_group": "Cmmm", "property": "magnetic ordering temperature, exchange couplings and magnons", "method": {"name": "r²SCAN linear response, with a classical Monte Carlo", "program": "The DFT code and UppASD 6.0.2"}, "notes": ["The spins are turned slightly, with all the electrons free to relax, and the energy is mapped on E = −Σ J e·e over pairs of unit vectors, so a positive J favours parallel spins.", "The Curie–Weiss temperature is much rougher than an ordering temperature, and can have the wrong sign where couplings compete.", "A coupling's neighbours are the number of such pairs that an atom of its first site has, on average.", "The remaining notes are on the crystal's structure and ground state.", "r²SCAN puts the magnetic metals Cr, Fe and Co too low in energy beside many of their compounds, so one that has been made can seem unstable, most of all where that element is among its competing phases.", "r²SCAN can give a metal moments that are too large, or that the real one lacks, and can choose the wrong order."], "caution": "Some of these results are doubtful; see the notes after them.", "structure": {"cell": {"a": 4.244, "b": 17.671, "c": 4.26}, "sites": [["La", "4i", 0, 0.3567, 0], ["Co", "4j", 0, 0.0696, 0.5], ["Ga", "2a", 0, 0, 0], ["Ga", "2c", 0.5, 0, 0.5], ["Ga", "4j", 0, 0.2074, 0.5]], "relaxed_in": "r²SCAN", "starting_structure": "a calculated one from the Alexandria database"}, "values": {"neel_temperature_K": 398, "mean_field_temperature_K": 640, "curie_weiss_temperature_K": -354, "model_keeps_the_order": true, "magnon_bandwidth_meV": 387, "fastest_magnon_speed_km_per_s": 150, "mean_spins_with_what_they_induce_μB": {"Co": 1.18}, "chief_couplings": [{"pair": "Co–Co", "distance_Å": 2.46, "neighbours": 1, "spins": "opposed", "J_meV": -34.8}, {"pair": "Co–Co", "distance_Å": 4.24, "neighbours": 2, "spins": "opposed", "J_meV": -16.3}, {"pair": "Co–Co", "distance_Å": 4.26, "neighbours": 2, "spins": "opposed", "J_meV": -17.8}, {"pair": "Co–Co", "distance_Å": 4.91, "neighbours": 2, "spins": "parallel", "J_meV": 15.1}, {"pair": "Co–Co", "distance_Å": 4.91, "neighbours": 2, "spins": "parallel", "J_meV": 9.1}, {"pair": "Co–Co", "distance_Å": 6.01, "neighbours": 4, "spins": "parallel", "J_meV": -2.6}, {"pair": "Co–Co", "distance_Å": 6.72, "neighbours": 2, "spins": "half opposed", "J_meV": -7.3}, {"pair": "Co–Co", "distance_Å": 8.84, "neighbours": 2, "spins": "opposed", "J_meV": -3.3}]}, "ground_state": {"method": "r²SCAN", "program": "dft", "energy_above_hull_meV_per_atom": 101, "magnetic_order": "antiferromagnetic"}, "notes_on_the_results": {"notes": ["In this calculation it is a metal.", "All of one atom's couplings add up to: Co +162 meV. In such a sum each counts as positive where it favours this order. The model fades them out between 12 and 24 Å, and each sum is of the faded ones, though the chief couplings are given whole. Pairs that the crystal's symmetry relates have different couplings in this order, which no Heisenberg model on a rigid lattice would give. One cause may be that the order strains the cell, so that the pairs' lengths differ from those listed by up to 0.03 Å. The couplings are therefore averaged, and then add up to: Co +166 meV. In the model, parallel spins lie 129 meV per spin above this order, with the structure held.", "In the model this order is stable against every small turn, so no spiral, canting or other order lies lower. That is for the averaged couplings. With those that were calculated, a small turn lowers this order's energy. But the DFT code, with all the couplings that its k-mesh gives and none faded out, warned that the order is unstable. So it is doubtful that the order holds, though the model keeps it.", "In one direction its order has next to no stiffness, since its layers or chains are hardly coupled or since couplings cancel, and a lone layer or chain of such spins never quite orders. So the Monte Carlo's figure is only an estimate: the temperature at which the order spreads across the finite sample that was simulated, or across one of its layers. Whether and where the real crystal orders would depend on its anisotropy and on quantum fluctuations, which are left out.", "The magnons are from linear spin-wave theory without anisotropy. The long waves' speed in the slowest direction couldn't be settled. The higher magnons would be broadened by the electrons' spin flips. The model holds these small moments at a fixed size, so its magnons may be far off.", "The response is on a k-mesh of 288 points, with a smearing of 0.1 eV.", "Moments this small change their size as they turn, which the model leaves out, so the temperatures may be wrong by a factor of two or more.", "A metal's distant couplings converge slowly. In our test on 142 metals of up to 16 atoms, by the force theorem, a k-mesh 1.5 times as fine, with the couplings faded out by 36 Å, changed the mean-field temperature by a median 1%. It changed those stiffnesses and magnon speeds that we would give as values by a median 3%, and one in ten by over 14%, and it reversed the order's stability against small turns in 9 of the metals.", "The remaining notes are on the crystal's structure and ground state.", "In its magnetic order, a distortion strains the crystal by up to 0.4% and shifts atoms by up to 0.02 Å, which is averaged out in the structure that is given."]}, "run_times": {"this_property": ["r²SCAN single point (16 atoms, 48 k-points, spin-polarised, light settings): 17 s on 4 vCPUs (AMD EPYC).", "r²SCAN single point with exchange couplings (16 atoms, 288 k-points, spin-polarised): 10 min on 16 vCPUs (Intel Xeon).", "UppASD, classical Heisenberg Monte Carlo temperature scan with the model's ground state and spin waves (4 spins and 1,434 couplings per cell, supercells of some thousands of spins): 12 min on 2 vCPUs (AMD EPYC).", "Together these used 3.1 vCPU-hours."]}}